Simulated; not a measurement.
{"material": "amorphous Zr₆₂Si₂₆Ti₁₂", "nominal_atomic_percent": {"Si": 26.0, "Ti": 12.0, "Zr": 62.0}, "how_its_cells_were_made": "The learned potential PET-MAD-S 1.6 cooled 6 melts of about 100 atoms (starting temperature 2400 to 2600 K) at 26 to 29 K/ps, with its pressure corrected to DFT's, to 45% of their starting temperature, and then to 300 K in a few ps. VASP, in r²SCAN at one k-point, without spin, then relaxed each glass's atoms and volume at 0 K. So fast a quench leaves more disorder than a real glass has, and the composition may really crystallise or unmix.", "cell": "Number 3 of 6. One cell's values scatter about the glass's.", "atoms_in_the_cell": {"Si": 26, "Ti": 12, "Zr": 62}, "structure": {"method": "A learned potential's quench, relaxed in r²SCAN by VASP.", "cubic_cell_side_angstrom": 12.603, "positions_angstrom": {"Si": [[0.62, 12.46, 8.21], [0.37, 8.63, 7.08], [5.95, 4.29, 9.62], [3.31, 2.44, 4.11], [10.6, 2.71, 3.2], [7.06, 8.5, 3.91], [5.87, 12.47, 9.9], [1.19, 2.44, 11.66], [6.31, 12.55, 7.59], [6.46, 8.67, 11.09], [10.88, 10.85, 5.02], [0.64, 5.82, 3.74], [0.23, 6.29, 6.24], [0.23, 6.61, 12.26], [7.6, 7.39, 7.76], [3.76, 5.86, 0.64], [9.18, 4.29, 7.14], [0.12, 2.95, 6.38], [9.42, 10.39, 0.73], [3.89, 6.5, 7.08], [9.77, 6.76, 11.55], [1.54, 9.8, 3.61], [3.32, 11.36, 5.35], [4.73, 5.84, 4.97], [6.97, 0.65, 4.19], [4.95, 11.25, 0.93]], "Ti": [[1.53, 12.5, 3.55], [5.13, 1.41, 5.93], [0.85, 10.91, 5.94], [1.19, 10.01, 9.13], [9.26, 6.86, 3.53], [7.79, 6.1, 5.3], [5.72, 7.98, 6.08], [1.66, 6.76, 8.3], [8.65, 2.51, 5.19], [9.65, 2.67, 0.72], [1.1, 4.95, 10.44], [3.46, 4.8, 8.87]], "Zr": [[6.97, 1.28, 1.5], [9.42, 0.29, 12.44], [0.72, 3.04, 3.61], [5.99, 10.84, 5.46], [10.94, 4.68, 5.09], [7.1, 11.08, 11.83], [4.49, 0.13, 3.24], [7.48, 2.35, 8.05], [4.54, 2.11, 8.7], [8.36, 4.91, 0.27], [1.3, 4.47, 0.83], [8.74, 12.31, 9.37], [1.46, 2.46, 8.88], [6.13, 4.83, 7.02], [2.3, 11.15, 1.21], [3.48, 11.96, 8.19], [11.79, 4.65, 8.33], [7.89, 8.02, 0.87], [11.0, 8.21, 0.81], [9.47, 2.73, 10.17], [1.12, 9.26, 11.95], [7.13, 10.94, 2.44], [8.64, 9.26, 6.14], [10.61, 1.66, 7.55], [2.48, 4.37, 6.04], [4.34, 0.76, 11.91], [9.48, 0.19, 2.94], [12.22, 1.29, 1.19], [9.49, 9.48, 3.21], [6.44, 9.98, 8.51], [2.37, 7.58, 5.06], [11.33, 4.37, 11.5], [5.32, 7.15, 9.21], [5.86, 6.4, 2.55], [11.66, 0.98, 10.37], [4.57, 8.54, 0.44], [8.71, 12.33, 6.16], [1.6, 12.39, 11.0], [10.31, 7.01, 7.19], [11.05, 10.62, 7.87], [6.9, 2.25, 11.2], [9.0, 8.86, 9.93], [3.13, 4.99, 3.07], [3.65, 3.7, 11.32], [6.03, 5.95, 11.82], [11.89, 7.62, 9.89], [2.72, 7.03, 11.01], [11.14, 5.19, 1.99], [5.83, 3.36, 4.13], [11.37, 10.74, 11.27], [4.04, 10.3, 10.73], [1.69, 7.66, 1.88], [11.97, 10.81, 2.26], [2.04, 1.12, 6.09], [4.36, 9.47, 3.32], [5.29, 3.56, 1.16], [11.86, 8.22, 4.48], [2.6, 1.79, 1.41], [11.67, 0.81, 4.89], [8.28, 4.22, 2.95], [8.52, 5.53, 9.54], [3.43, 9.21, 7.37]]}}, "density": {"method": "The volume that VASP's r²SCAN gave after the learned potential's quench.", "known_error": "Against 31 measured amorphous metals it was 3% high on average, and its root-mean-square error in a change was 9%.", "g_per_cm3": 5.77}, "resistivity": {"method": "Calculated by the Kubo–Greenwood formula, in r²SCAN without spin, by our plane-wave PAW DFT code, at 500 eV on a shifted 3×3×3 mesh. The formula's delta function is broadened to a half-width of 0.1 eV at 1/e of its height. The conductivity is averaged over the axes. The structure is VASP's relaxed one, with no thermal motion, so the temperature enters only by the Fermi function. Spin–orbit coupling, localisation beyond the cell, and a real sample's impurities, voids and surfaces are left out.", "known_error": "It narrowly missed our bar on 93 measured amorphous metals with under 40% of Mn, Fe and Co. It was about 10% low on average, and the root-mean-square error of the logarithm was 26% (32% among films), against 53% for one constant. By a split made afterwards, the 71 that are based on transition metals give 21% against 28%, with 83% of clearly different pairs in the right order, where our bar is 85%. All ten that measure over 300 µΩ cm came out at 0.4 to 0.7 of that. Only one of the 93 held nitrogen, and none was a boride or phosphide of an early transition metal.", "cautions": ["Some of these results are doubtful; see the notes after them."], "at_300_k_microohm_cm": 191.0, "at_other_broadenings_microohm_cm": {"0.05 eV": 198.0, "0.2 eV": 183.0, "0.4 eV": 176.0}, "notes_on_the_results": {"cautions": ["In this cell, the program found no broadening at which the conductivity is level at 300 K.", "Among the checked alloys that were calculated at 100 to 200 µΩ cm, one constant did as well as this method (22%), so a small difference from another such alloy may not be real."]}}, "density_of_states": {"method": "Our sums over the same levels, in r²SCAN without spin, by our plane-wave PAW DFT code, each broadened by exp(−x²/s²) with s = 0.15 eV, and counting both spins.", "known_error": "It wasn't checked against measurements. A measured Sommerfeld coefficient is larger than the bare one, by the electrons' coupling to vibrations and spins.", "at_the_fermi_level_per_ev_and_atom": 0.84}, "run_times": ["r²SCAN ground state and Kubo–Greenwood sums in our DFT code (100 atoms): 279 s on 16 vCPUs (AMD EPYC)."]}